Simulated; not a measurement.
{"formula": "CaSn3Te4", "space_group": "Cmmm", "property": "relaxed structure and formation energy", "method": {"name": "r²SCAN+rVV10", "program": "our DFT code", "known_error": "On compounds with a large volume per atom in our tests, it missed measured formation enthalpies by 0.06 eV per atom and volumes by 1.7% on average. Its competing phases and elements may have used one too. Put on one zero, their energies agreed within 0.13 meV per atom in nine of ten, but about one magnetic run in fifty ended in another state."}, "notes": ["A learned potential took the relaxation's first steps, and DFT finished it. No distortion of lower symmetry was looked for, except any that an order of spins or orbitals brings, so the crystal may be unstable against one.", "The hull is built from a list of measured and predicted phases of these elements, in the same method. Most of those were relaxed by a learned potential and then loosely by DFT, which in a few left the potential's cell as it was.", "A label such as Sn1 counts that element's sites, in the structure's order.", "The formation energy is relative to fcc Ca, grey Sn and trigonal Te.", "Our list of phases has no other structure of this formula, so none was compared.", "With spin–orbit coupling a gap in r²SCAN+rVV10 is usually too narrow, so it needn't be nearer the real one than the gap without."], "caution": "Some of these results are doubtful; see the notes after them.", "values": {"formation_energy_eV_per_atom": -0.664, "energy_above_hull_meV_per_atom": 30, "cohesive_energy_eV_per_atom": 3.49, "band_gap_eV": 0.25, "gap_is_direct": false, "least_direct_gap_eV": 0.29, "density_g_per_cm3": 5.86, "volume_Å3_per_atom": 32.09, "magnetic_order": "none", "formation_energy_with_spin_orbit_eV_per_atom": -0.651, "band_gap_with_spin_orbit_eV": 0.0, "states_at_fermi_level_with_spin_orbit_per_eV_per_atom": 0.001, "dimensions_of_bonding": 3, "is_polar": false, "nearest_neighbours_Å": {"Ca–Te": 3.17, "Sn–Te": 3.18}, "neighbours": {"Ca": "6 Te at 3.17 Å [CaTe₆ octahedron]", "Sn1": "6 Te (4 at 3.18 and 2 at 3.19 Å) [SnTe₆ octahedron]", "Sn2": "6 Te at 3.18 Å [SnTe₆ octahedron]", "Te1": "2 Ca at 3.17 Å and 4 Sn at 3.18 Å", "Te2": "1 Ca at 3.17 Å and 5 Sn (4 at 3.18 and 1 at 3.19 Å)"}, "lowest_mixture_of_other_formulas": [{"formula": "SnTe", "space_group": "Fm-3m", "share_of_atoms": 0.75, "formation_energy_eV_per_atom": -0.283, "structure_is_from": "the Materials Project"}, {"formula": "CaTe", "space_group": "Fm-3m", "share_of_atoms": 0.25, "formation_energy_eV_per_atom": -1.927, "structure_is_from": "the Materials Project"}], "energy_above_that_mixture_meV_per_atom": 30}, "structure": {"cell": {"a": 9.003, "b": 12.719, "c": 4.484}, "sites": [["Ca", "2a", 0, 0, 0], ["Sn", "2b", 0.5, 0, 0], ["Sn", "4f", 0.25, 0.25, 0.5], ["Te", "4h", 0.2488, 0, 0.5], ["Te", "4i", 0, 0.2494, 0]], "relaxed_in": "r²SCAN+rVV10", "before_relaxation": {"source": "a calculated one from the Alexandria database", "space_group": "Cmmm", "cell": {"a": 9.091, "b": 12.839, "c": 4.532}, "sites": [["Ca", "2a", 0, 0, 0], ["Sn", "2b", 0.5, 0, 0], ["Sn", "4f", 0.25, 0.25, 0.5], ["Te", "4h", 0.2487, 0, 0.5], ["Te", "4i", 0, 0.2491, 0]]}}, "notes_on_the_results": {"notes": ["The values with spin–orbit coupling rest on a further run, with no atom moved. All the others leave it out. In our tests on six compounds, our DFT code and VASP differed by 0.01 eV per atom on average in the coupling's effect on the formation energy. The states at the Fermi level that it has with the coupling are averaged over about 0.1 eV, and the mesh of k-points doesn't resolve so few.", "With a gap as narrow as this crystal's, r²SCAN+rVV10 can put the wrong valley lowest, as it does in Ge.", "Through its 6 Te, Ca shares edges with 2 Ca and 10 Sn, and corners with 6 Sn. Through its 6 Te, Sn1 shares edges with 2 Ca and 10 Sn, and corners with 6 Ca. Through its 6 Te, Sn2 shares edges with 4 Ca and 8 Sn, and corners with 6 Sn (Sn–Te–Sn 180°).", "No moments survive from a start with parallel spins.", "The band gap is indirect, from Γ to the zone-boundary point k = (0, 1, 0.5). The least direct gap lies at Γ. Here k is in the reciprocal axes of the conventional cell.", "With spin–orbit coupling it has no gap, as the valence and conduction bands touch.", "In r²SCAN+rVV10, a gap as narrow as this crystal's is often half the real one, or less."]}, "run_times": {"relaxation_and_ground_state": ["The learned potential PET-MAD, first guess at the structure, which DFT may not use (8 atoms): 15 s on 4 vCPUs (AMD EPYC).", "Our DFT code, r²SCAN+rVV10 single point, 5 runs (8 atoms): from 9 s (54 k-points, light settings) to 16 s (144 k-points) on 4 vCPUs (AMD EPYC), summing to 60 s.", "Our DFT code, r²SCAN+rVV10 relaxation, 2 runs (8 atoms, 4 steps): 8 s (80 k-points) and 13 s (144 k-points) on 16 vCPUs (AMD EPYC).", "Our DFT code, r²SCAN+rVV10 single point with band energies (8 atoms, 96 k-points, bands at 102 k-points): 11 s on 16 vCPUs (AMD EPYC).", "Our DFT code, r²SCAN+rVV10 single point with band energies, 2 runs (8 atoms, 96 k-points): 13 s (bands at 16 k-points) and 14 s (bands at 4 k-points) on 4 vCPUs (AMD EPYC).", "Our DFT code, r²SCAN+rVV10+SOC single point with band energies (8 atoms, 54 k-points, bands at 9 k-points): 13 s on 16 vCPUs (AMD EPYC).", "Our DFT code, r²SCAN+rVV10+SOC single point with density of states (8 atoms, 105 k-points, 840-point k-mesh for the density of states): 3.4 min on 16 vCPUs (Intel Xeon).", "Together these used 74 vCPU-minutes."]}}